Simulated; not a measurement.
{"film": "amorphous In–Ga oxide (In:Ga = 1:2)", "defect": "one added H", "method": "Plane-wave PAW DFT in VASP 6.6.1, with the potentials In_d, Ga_d_GW, Zn, O and H, at 450 eV, in a periodic amorphous cell of about 72 metal atoms, made self-consistent at the one k-point (¼, ¼, ¼). Each run begins with a rough one in PBEsol, which in a charged cell gives a BRMIX warning, as it starts from neutral atoms. Every run is a single point at a structure that r²SCAN relaxed in our DFT code, in a cell that a learned potential had quenched. A defect's structure is a minimum from a search about one site. It needn't be the lowest there, nor its charge the stable one. The cell has one defect for about 100 O, and a uniform background cancels any charge. Its O are matched to the perfect film's by the least movement, which also names any vacant site, and a distance from the defect is from the nearest of that site and its H. r²SCAN and LAK are meta-GGAs, and HSE06 is a screened hybrid. A quadrupole coupling, as NMR sees it, is C_Q = eQV_zz/h, where V_zz is the largest principal value in size of the electric field gradient at the nucleus, with the atoms at rest and no spin. η is that tensor's asymmetry, from 0 to 1, and near 1 the sign of C_Q means little. Q is 2.85783 for ²H, −25.58 for ¹⁷O, 772 for ¹¹⁵In, 107 for ⁷¹Ga and 122 for ⁶⁷Zn, in mb (Pyykkö, Mol. Phys. 116, 1328, 2018), the last good to 8%. The cores are frozen, so their polarisation is left out. The atoms described are any H, any hydroxyl's O, the nearest metal to any H on metal and, where electrons are trapped, the nearby metal or pair of metals whose spheres gain most s electrons in r²SCAN. Beside an H, those must also match the metals that hold the electrons in our DFT code. If that leaves no O or no metal, the most changed one is added, which is that within 4 Å whose 1s level the defect moves most, up or down. In, Ga and Zn count as bonded to O within 2.65, 2.35 and 2.5 Å, and to H within 2.45, 2.2 and 2.25, and H to O within 1.3.", "film's_making": "The film is modelled by 8 cubic, periodic and stoichiometric cells of 180 atoms, with no surface and no hydrogen of their own. A learned potential cooled each from a melt, at 10 K/ps from 1,900 to 700 K, at no pressure. r²SCAN relaxed the cells to zero pressure, though a cube keeps a shear stress of about 1 GPa, and aged them: it put a vacancy (neutral, and +2) or a proton at each O, or a hydride beside each metal atom, relaxed, undid that and relaxed again, and kept any form that was over 0.04 eV lower with no O–O or metal–metal bond. A wider search can still find lower ones. A sputtered or ALD film isn't made so, and its structure may differ.", "known_errors": "Against PySCF's r²SCAN with all electrons in 11 small molecules, the gradients at In, Ga and Zn were on average 10 to 12% too small with the usual potentials, and 2 to 4% with semicore ones, which free the next s and p shells. With either they were about 4% too small at O, and 3% too large at H. In four cells of amorphous InGaZnO₄, semicore potentials raised In's by 10%, Ga's by 9% and Zn's by 4%. No value here is corrected for that. In five defects' cells with the usual potentials, a cutoff of 600 eV or four k-points moved an element's in r²SCAN by under 1% on average. No larger cell was tried, and no second code has repeated a film.", "lab_check": "Against seven measured couplings of Zn, Ga and O in crystalline oxides and hydroxides, r²SCAN's median miss was 20%, which misses our bar of 15%, LAK's 20% and HSE06's 18%. r²SCAN's were 20 to 26% too small at three Ga, 43% at the one Zn, and up to 17% too large at three O. With semicore potentials, which we tried afterwards, its median miss was 18%. We found none at In or H, or in a film.", "series": "Quadrupole couplings: added H atoms in amorphous In–Ga oxide (In:Ga = 1:2)", "cell": {"name": "cell 5, site 80", "atoms_with_no_defect": "In24 Ga48 O108", "side_Å": 13.04, "film's_density_g/cm³": 5.82}, "charge": "−1", "hydrogen_is": "H on metal", "atoms_within_4_Å_of_the_defect_or_described_below,_by_their_numbers_in_this_cell,_xyz_in_Å": "H 180: 0.00 0.00 0.00; Ga 41: 1.04 0.31 -1.30; In 5: -1.35 0.64 1.19; O 135: 1.67 -1.45 -0.95; O 153: -1.16 2.28 -0.14; O 80: -0.32 0.68 -2.56; O 159: 1.85 1.93 -0.55; O 116: 1.84 -0.89 1.90; O 136: -2.81 -0.62 0.25; O 105: 0.49 1.53 2.42; O 169: -0.91 -2.84 0.54; O 85: -0.97 -0.71 2.82; Ga 39: 0.48 -3.03 -0.71; Ga 70: 0.43 3.17 -0.24; In 11: 0.29 -2.36 2.21; O 123: -0.80 -2.64 -2.10; Ga 67: 2.20 0.77 2.61; Ga 56: 2.90 -1.85 0.73; Ga 24: -2.55 -2.43 -0.38; In 17: -2.14 2.17 -1.92; O 148: 2.37 0.44 -2.81; In 9: -1.57 -1.03 -3.25; O 173: 1.70 -3.37 0.79; O 89: -2.77 1.73 2.30", "about_this_form": ["This form came from a search for H on metal, which usually isn't the lowest at this charge: in r²SCAN a hydroxyl beside a metal–metal bond is often lower.", "The film doesn't go back once this defect is undone, so its changes include a lasting rearrangement."], "nuclei": [{"nucleus": "²H of atom 180", "is": "an H on metal", "neighbours_(and_how_many_O_each_metal_has)": "Ga at 1.69 Å (4 O), In at 1.91 Å (5 O); nearest O at 2.41 and 2.56 Å", "C_Q_MHz": {"r²SCAN": 0.078, "LAK": 0.081, "HSE06": 0.081}, "η": {"r²SCAN": 0.14, "LAK": 0.14, "HSE06": 0.13}}, {"nucleus": "¹⁷O of atom 153", "is": "the most changed O within 4 Å", "neighbours_(and_how_many_O_each_metal_has)": "Ga at 1.83 Å (4 O), In at 2.04 Å (5 O), In at 2.12 Å (5 O)", "from_the_defect_Å": 2.56, "in_the_perfect_film": "In at 2.06 Å (5 O), Ga at 2.06 Å (5 O), Ga at 2.07 Å (5 O), In at 2.23 Å (6 O)", "moved_from_there_Å": 1.08, "in_the_perfect_film_in_r²SCAN": {"C_Q_MHz": 2.44, "η": 0.42}, "C_Q_MHz": {"r²SCAN": 5.5, "LAK": 5.11, "HSE06": 5.69}, "η": {"r²SCAN": 0.34, "LAK": 0.36, "HSE06": 0.33}}, {"nucleus": "⁷¹Ga of atom 41", "is": "the nearest metal to an H on metal", "neighbours": "O at 1.89, 1.90, 1.96 and 2.02 Å; H at 1.69 Å; nearest metal In at 3.09 Å", "from_the_defect_Å": 1.69, "in_the_perfect_film": "O at 1.85, 1.87, 1.96, 2.02 and 2.06 Å; nearest metal Ga at 2.94 Å", "moved_from_there_Å": 0.24, "in_the_perfect_film_in_r²SCAN": {"C_Q_MHz": 11.1, "η": 0.86}, "C_Q_MHz": {"r²SCAN": 10.2, "LAK": 10.3, "HSE06": 10.3}, "η": {"r²SCAN": 0.62, "LAK": 0.62, "HSE06": 0.59}}], "other_atoms_within_4_Å": {"columns": "the atom (and its neighbours), its distance from the defect in Å, C_Q in MHz in the perfect film in r²SCAN, the same here in r²SCAN, LAK and HSE06, and η here in r²SCAN", "rows": ["In 5 (5 O and 1 H, was 5 O) 1.91 -159 133 132 135 0.62", "O 135 (InGa3) 2.41 -4.19 3.26 3.19 3.31 0.96", "O 80 (In3Ga) 2.67 2.39 -1.54 -1.43 -1.60 0.25", "O 159 (Ga3) 2.72 4.57 5.34 5.07 5.50 0.39", "O 116 (InGa2) 2.79 5.42 5.66 5.26 5.89 0.15", "O 136 (In2Ga) 2.89 3.81 3.81 3.62 3.99 0.43", "O 105 (In2Ga2) 2.90 -2.74 -2.80 -2.75 -2.82 0.78", "O 169 (InGa2) 3.03 4.52 4.39 4.03 4.66 0.80", "O 85 (In3Ga) 3.06 1.40 -1.05 -1.02 -1.08 0.46", "Ga 39 (5 O) 3.15 -11.2 7.9 8.0 -8.1 0.99", "Ga 70 (4 O, was 5 O) 3.21 -15.3 -13.1 -13.1 -13.6 0.69", "In 11 (5 O) 3.25 -134 -142 -141 -150 0.73", "O 123 (InGa2) 3.47 4.43 3.57 3.38 3.72 0.28", "Ga 67 (4 O) 3.50 12.3 -11.1 -11.1 -11.6 0.77", "Ga 56 (5 O) 3.52 -19.0 -15.8 -15.8 -16.4 0.67", "Ga 24 (5 O) 3.55 7.8 -8.4 -8.5 -8.6 0.74", "In 17 (5 O, was 6 O) 3.60 282 322 318 338 0.81", "O 148 (In3Ga) 3.70 2.05 1.93 1.81 2.03 0.67", "In 9 (6 O) 3.75 205 209 206 218 0.49", "O 173 (In2Ga2) 3.85 1.35 -1.19 -1.06 -1.30 0.78", "O 89 (In3) 4.00 3.13 3.31 3.01 3.53 0.20"]}, "run_times": ["r²SCAN ground state, with core levels and field gradients, in VASP, 2 runs (180 to 181 atoms): 662 to 843 s each on 16 vCPUs (AMD EPYC, Intel Xeon).", "LAK ground state, with core levels and field gradients, in VASP (181 atoms): 883 s on 16 vCPUs (AMD EPYC).", "HSE06 ground state, with core levels and field gradients, in VASP (181 atoms): 4,421 s on 16 vCPUs (AMD EPYC)."]}